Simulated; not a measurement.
{"formula": "CsFeScS3", "space_group": "Cmcm", "property": "Bader charges", "method": {"name": "r²SCAN, with Bader's analysis of the density", "program": "our DFT code", "known_error": "In our tests on over 100 crystals, our DFT code's and VASP's mean charges of an element differed by 0.01 e in the median, and by about 0.3 e at most, in perchlorates, where our DFT code's match a calculation with all the electrons."}, "notes": ["A Bader charge is not an oxidation state: in a salt it's usually smaller, and in an alloy it also counts how the atoms share the space.", "Our own script averages the atoms' charges, and gives any maximum of the density on a bond between two like atoms of a non-metal or metalloid to those atoms.", "The remaining notes are on the crystal's structure and ground state.", "r²SCAN's large moments can open a gap in a chalcogenide or pnictide of Fe, Co or Ni that is really a metal, as FeSe is, though a real gap may also be over twice as wide.", "r²SCAN can choose the wrong magnetic order, or give one to a crystal that really has none.", "r²SCAN puts the magnetic metals Cr, Fe and Co too low in energy beside many of their compounds, so this crystal's energy above the hull may be too high."], "values": {"mean_charges_e": {"Cs": 0.83, "Fe": 0.99, "Sc": 1.85, "S": -1.22}, "mean_basin_volumes_Å3": {"Cs": 36.5, "Fe": 12.1, "Sc": 10.2, "S": 30.3}}, "structure": {"cell": {"a": 3.85, "b": 15.614, "c": 9.977}, "sites": [["Cs", "4c", 0, 0.2576, 0.25], ["Fe", "4c", 0, 0.5291, 0.25], ["Sc", "4a", 0, 0, 0], ["S", "4c", 0, 0.9459, 0.25], ["S", "8f", 0, 0.3924, 0.5566]], "relaxed_in": "r²SCAN", "starting_structure": "a calculated one from the Open Quantum Materials Database"}, "ground_state": {"method": "r²SCAN", "program": "our DFT code", "energy_above_hull_meV_per_atom": 22, "magnetic_order": "antiferromagnetic"}, "run_times": {"this_property": ["Our DFT code, r²SCAN single point with Bader charges (24 atoms, 150 k-points, spin-polarised): 87 s on 16 vCPUs (Intel Xeon)."]}}